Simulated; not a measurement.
{"formula": "PdPt2Sn4", "space_group": "R-3m", "property": "electric field gradients and quadrupole couplings", "method": {"name": "r²SCAN", "program": "our DFT code", "known_error": "These runs use's own PAW data, which differ from the ground state's."}, "notes": ["The gradients are for atoms at rest. Vzz is the tensor's principal value of largest size. A coupling is the size of eQVzz/h, for the isotope's tabulated quadrupole moment Q (Stone, IAEA, INDC(NDS)-0833, 2021). A site's number counts its element's sites in the structure's order.", "Spin–orbit coupling is left out, which can move the gradients at and beside Pt and Sn. In our tests it moved some heavy elements' by next to nothing, and Bi's in Bi₂Se₃ by over half.", "We haven't compared a gradient at Pt with measurement, so the known error doesn't cover it."], "caution": "Some of these results are doubtful; see the notes after them.", "structure": {"cell": {"a": 4.296, "c": 27.89}, "sites": [["Pd", "3a", 0, 0, 0], ["Pt", "6c", 0, 0, 0.0984], ["Sn", "6c", 0, 0, 0.2001], ["Sn", "6c", 0, 0, 0.3808]], "relaxed_in": "r²SCAN", "starting_structure": "a calculated one from the Alexandria database"}, "values": {"sites": {"Pd": {"Vzz_1e21_V_per_m2": -9.53, "asymmetry": 0.0, "isotope": "105Pd", "quadrupole_coupling_size_MHz": 152, "highest_NQR_line_MHz": 45.6}, "Pt": {"Vzz_1e21_V_per_m2": -7.32, "asymmetry": 0.0, "Vzz_axis": "along c (along its bonds to Pd and Sn)"}, "Sn1": {"Vzz_1e21_V_per_m2": 6.3, "asymmetry": 0.0}, "Sn2": {"Vzz_1e21_V_per_m2": 11.3, "asymmetry": 0.0}}}, "ground_state": {"method": "r²SCAN", "program": "our DFT code", "energy_above_hull_meV_per_atom": 7, "magnetic_order": "none"}, "notes_on_the_results": {"notes": ["By Löwdin's projections in our DFT code, Pt's d orbitals hold 9.05 electrons, and dxy + dx²−y² − (dxz + dyz)/2 − dz² is +0.03, with z along the axis of Vzz. These counts move charge from anions to cations, so they compare only between sites with like neighbours, and to about 0.03 electron. A positive imbalance makes Vzz more positive, but uneven p orbitals, which aren't counted, often outweigh it.", "The gradient at Pd and Pt is what is left of large parts that cancel. In our repeats of gradients over 0.3 × 10²¹ V/m² that passed our other checks, our DFT code's and VASP's sizes differed by over a quarter at 3 of 36 sites of Pd.", "At Pd, Sn1 and Sn2, a coarser mesh of k-points may change the gradient by up to a quarter, or by 0.04 × 10²¹ V/m² where it is small."]}, "run_times": {"this_property": ["Our DFT code, r²SCAN single point with electric field gradients (7 atoms, 3,200 k-points): 2.7 min on 4 vCPUs (Intel Xeon).", "Our DFT code, r²SCAN single point with electric field gradients on a coarser k-mesh as a check (7 atoms, 1,350 k-points): 45 s on 4 vCPUs (Intel Xeon).", "Our DFT code, r²SCAN single point (7 atoms, 722 k-points): 28 s on 4 vCPUs (AMD EPYC).", "Together these used 16 vCPU-minutes."]}}